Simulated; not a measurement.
{"formula": "CuScSe2", "space_group": "C2/m", "property": "orbital make-up of the electronic states", "method": {"name": "r²SCAN, with Löwdin's projections of the states", "program": "our DFT code", "known_error": "In our tests on 61 crystals, our DFT code and VASP agreed within 0.05 eV on a centre and 1 point on a share nine times in ten, but another choice of orbitals often changes a share by 10 to 60% of itself, and typically moves a centre by 0.1 eV, or by 0.3 for an early metal's d and 0.7 for a metal's p."}, "notes": ["Our DFT code projects the states on free atoms' orbitals, made orthogonal by Löwdin's method, and our own script averages over energy, so counts and shares are approximate.", "A shell's centre is the mean energy of the middle 80% of its filled states, over all its element's atoms, and its marks are the means around their 10% and 90% points. Its count includes its share of the bonds, so a formally empty shell has one too.", "Energies are from the valence-band top, and states are counted down to −12 eV, or −17 for Sc 3d and Se 4p. A shell may have gaps between its marks, so its centre is a mean and needn't be a level. Weight in a distant band can pull a mark far out, and the centre too.", "The shares of the highest filled and the lowest empty state are means over any states that are degenerate with them. Those within 0.3 eV can differ, since a flatter band nearby can outweigh that state.", "The rest of the states lies in shells that aren't named, such as most elements' outer s, or in no orbital, as between the atoms. Most metals' empty p shells aren't projected on, so their neighbours' counts and shares take in part of that weight.", "The d shell of Sc is wide enough to take in part of the neighbours' states, so its weight in the filled states can be too high.", "These states are calculated without spin–orbit coupling, which would split Se 4p.", "The remaining notes are on the crystal's structure and ground state.", "r²SCAN puts Cu's and Ag's filled d levels too high, so such a compound's gap is typically 0.6 to 1.1 eV too narrow, and can close."], "structure": {"cell": {"a": 14.279, "b": 3.897, "c": 6.72, "beta": 117.37}, "sites": [["Cu", "4i", 0.061, 0, 0.3972], ["Sc", "4i", 0.2572, 0, 0.2658], ["Se", "4i", 0.1302, 0, 0.8047], ["Se", "4i", 0.3734, 0, 0.7131]], "relaxed_in": "r²SCAN", "starting_structure": "a calculated one from the Materials Project"}, "values": {"filled_shells": {"Cu 3d": {"electrons_per_atom": 9.7, "centre_eV": -2.34, "lower_mark_eV": -4.0, "upper_mark_eV": -1.1}, "Sc 3d": {"electrons_per_atom": 1.7, "centre_eV": null, "lower_mark_eV": null, "upper_mark_eV": -1.1}, "Se 4p": {"electrons_per_atom": 4.8, "centre_eV": -3.47, "lower_mark_eV": -5.3, "upper_mark_eV": -1.1}}, "shares_within_0.3_eV_of_the_valence_band_top_percent": {"Se 4p": 63, "Cu 3d": 30, "Sc 3d": 5, "the rest": 3}, "shares_within_0.3_eV_of_the_conduction_band_bottom_percent": {"Sc 3d": 78, "Se 4p": 9, "Cu 3d": 5, "the rest": 8}, "shares_of_the_highest_filled_state_percent": {"Se 4p": 68, "Cu 3d": 29, "Sc 3d": 1, "the rest": 2}, "shares_of_the_lowest_empty_state_percent": {"Sc 3d": 81, "Se 4p": 8, "Cu 3d": 4, "the rest": 7}}, "ground_state": {"method": "r²SCAN", "program": "our DFT code", "energy_above_hull_meV_per_atom": 0, "magnetic_order": "none"}, "notes_on_the_results": {"notes": ["Part of Sc 3d lies far down, among the s bands, which pull its lower mark down to −9.0 eV, and can pull its centre too, which comes out at −3.10 eV, so neither is given as a value."]}, "run_times": {"this_property": ["Our DFT code, r²SCAN single point with density of states (8 atoms, 320 k-points, 2,250-point k-mesh for the density of states): 31 s on 16 vCPUs (AMD EPYC)."]}}